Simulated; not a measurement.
{"formula": "SrScPt2Al", "space_group": "I-4m2", "property": "relaxed structure and formation energy", "method": {"name": "r²SCAN", "program": "our DFT code", "known_error": "On alloys and other crystals with few anions or none in our tests, it missed measured formation enthalpies by 0.05 eV per atom and volumes by 1.5% on average. Its competing phases and elements may have used any of our builds. Put on one zero, their energies agreed within 0.13 meV per atom in nine of ten, but about one magnetic run in fifty ended in another state."}, "notes": ["A learned potential took the relaxation's first steps, and DFT finished it. No distortion of lower symmetry was looked for, except any that an order of spins or orbitals brings, so the crystal may be unstable against one.", "The values with spin–orbit coupling rest on a further run, with no atom moved. All the others leave it out. In our tests on six compounds, our DFT code and VASP differed by 0.01 eV per atom on average in the coupling's effect on the formation energy.", "The hull is built from a list of measured and predicted phases of these elements, in the same method. Most of those were relaxed by a learned potential and then loosely by DFT, which in a few left the potential's cell as it was.", "In our tests the cohesive energies of 22 transition metals missed by 0.4 eV per atom on average, and a compound carries its elements' errors in proportion.", "The states at the Fermi level are averaged over about 0.1 eV.", "Our list of phases has no other structure of this formula, so none was compared."], "structure": {"cell": {"a": 4.272, "c": 11.72}, "sites": [["Sr", "2a", 0, 0, 0], ["Sc", "2c", 0, 0.5, 0.25], ["Pt", "4e", 0, 0, 0.3827], ["Al", "2d", 0, 0.5, 0.75]], "relaxed_in": "r²SCAN", "before_relaxation": {"source": "a calculated one from the Open Quantum Materials Database", "space_group": "I-4m2", "cell": {"a": 4.293, "c": 11.765}, "sites": [["Sr", "2a", 0, 0, 0], ["Sc", "2c", 0, 0.5, 0.25], ["Pt", "4e", 0, 0, 0.3829], ["Al", "2d", 0, 0.5, 0.75]]}}, "values": {"formation_energy_eV_per_atom": -1.086, "energy_above_hull_meV_per_atom": 33, "cohesive_energy_eV_per_atom": 5.24, "band_gap_eV": 0.0, "states_at_fermi_level_per_eV_per_atom": 0.58, "unenhanced_sommerfeld_coefficient_mJ_per_K2_per_mol_of_atoms": 1.36, "density_g_per_cm3": 8.54, "volume_Å3_per_atom": 21.39, "magnetic_order": "none", "formation_energy_with_spin_orbit_eV_per_atom": -1.072, "band_gap_with_spin_orbit_eV": 0.0, "states_at_fermi_level_with_spin_orbit_per_eV_per_atom": 0.54, "dimensions_of_bonding": 3, "is_polar": false, "nearest_neighbours_Å": {"Pt–Al": 2.64, "Sc–Pt": 2.64, "Sr–Pt": 3.32}, "neighbours": {"Sr": "8 Pt at 3.32 Å, 4 Sc at 3.63 Å and 4 Al at 3.63 Å", "Sc": "4 Pt at 2.64 Å, 4 Al at 3.02 Å and 4 Sr at 3.63 Å [distorted cuboctahedron]", "Pt": "2 Sc at 2.64 Å, 2 Al at 2.64 Å, 1 Pt at 2.75 Å and 4 Sr at 3.32 Å", "Al": "4 Pt at 2.64 Å, 4 Sc at 3.02 Å and 4 Sr at 3.63 Å [distorted cuboctahedron]"}, "lowest_mixture_of_other_formulas": [{"formula": "Sr2Pt2Al", "space_group": "C2/c", "share_of_atoms": 0.5, "formation_energy_eV_per_atom": -0.971, "structure_is_by_analogy": true}, {"formula": "ScPtAl", "space_group": "Pnma", "share_of_atoms": 0.3, "formation_energy_eV_per_atom": -1.232, "structure_is_by_analogy": true}, {"formula": "ScPt", "space_group": "Cmcm", "share_of_atoms": 0.2, "formation_energy_eV_per_atom": -1.32, "structure_is_from": "OQMD"}], "energy_above_that_mixture_meV_per_atom": 33}, "notes_on_the_results": {"notes": ["The formation energy is relative to fcc Sr (ferromagnetic in r²SCAN, unlike the real metal; the moments lower that metal by about 8 meV per Sr atom), hcp Sc (ferromagnetic in r²SCAN, unlike the real metal; the moments lower that metal by about 40 meV per Sc atom), fcc Pt and fcc Al.", "The ScPt in the mixture lies 15 meV per atom below a measured form, which is in space group Pm-3m (COD 1523662).", "No lower state came from starting with parallel or opposed spins."]}, "run_times": {"relaxation_and_ground_state": ["The learned potential PET-MAD, first guess at the structure, which DFT may not use (5 atoms): 10 s on 4 vCPUs (Intel Xeon).", "Our DFT code, r²SCAN single point, 8 runs: from 7 s (5 atoms, 288 k-points, spin-polarised, light settings) to 26 s (10 atoms, 144 k-points, spin-polarised, light settings) on 4 vCPUs (AMD EPYC), summing to 1.9 min.", "Our DFT code, r²SCAN single point (10 atoms, 144 k-points, spin-polarised, light settings): 13 s on 16 vCPUs (AMD EPYC).", "Our DFT code, r²SCAN relaxation (5 atoms, 400 k-points, 5 steps): 16 s on 4 vCPUs (AMD EPYC).", "Our DFT code, r²SCAN single point with band energies (5 atoms, 400 k-points, bands at 184 k-points): 20 s on 4 vCPUs (AMD EPYC).", "Our DFT code, r²SCAN single point with density of states (5 atoms, 243 k-points, 1,944-point k-mesh for the density of states): 11 s on 4 vCPUs (AMD EPYC).", "Our DFT code, r²SCAN+SOC single point with density of states (5 atoms, 243 k-points, 1,944-point k-mesh for the density of states): 12 s on 16 vCPUs (AMD EPYC).", "Together these used 18 vCPU-minutes."]}}